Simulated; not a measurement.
{"formula": "Rb2AsCl3F2", "space_group": "P-1", "property": "relaxed structure and formation energy", "method": {"name": "r²SCAN+rVV10", "program": "dft"}, "notes": ["A learned potential took the relaxation's first steps, and DFT finished it. No distortion of lower symmetry was looked for, except any that an order of spins or orbitals brings, so the crystal may be unstable against one.", "The hull is built from a list of measured and predicted phases of these elements, in the same method. Most of those were relaxed by a learned potential and then loosely by DFT, which in a few left the potential's cell as it was.", "A label such as Rb1 counts that element's sites, in the structure's order.", "The formation energy is relative to bcc Rb, grey As, Cl₂ molecules and F₂ molecules.", "Our list of phases has no other structure of this formula, so none was compared.", "The gap of a halide in r²SCAN+rVV10 is typically 25 to 35% too narrow, by our tests."], "values": {"formation_energy_eV_per_atom": -2.12, "energy_above_hull_meV_per_atom": 0, "cohesive_energy_eV_per_atom": 3.42, "band_gap_eV": 3.68, "gap_is_direct": false, "least_direct_gap_eV": 3.87, "density_g_per_cm3": 3.38, "volume_Å3_per_atom": 23.99, "magnetic_order": "none", "dimensions_of_bonding": 3, "is_polar": false, "nearest_neighbours_Å": {"As–F": 1.79, "As–Cl": 2.51, "Rb–F": 2.99}, "neighbours": {"Rb1 and Rb3": "3 F at 2.99 to 3.09 Å and 6 Cl at 3.21 to 3.37 Å", "Rb2": "3 F (1 at 3.05, 1 at 3.06 and 1 at 3.10 Å) and 9 Cl (6 at 3.37 to 3.38 and 3 at 3.93 to 3.94 Å)", "As1": "6 Cl at 2.51 Å [AsCl₆ octahedron]", "As2": "3 F (2 at 1.79 and 1 at 1.81 Å) and 3 Cl (1 at 2.81, 1 at 2.92 and 1 at 2.94 Å) [AsF₃ trigonal pyramid]", "Cl1": "2 As at 2.81 Å (180° apart) and 4 Rb (2 at 3.31 and 2 at 3.37 Å)", "Cl2, Cl4 and Cl5": "1 As at 2.51 Å and 5 Rb (4 at 3.30 to 3.38 and 1 at 3.93 to 3.94 Å)", "Cl3": "2 As at 2.92 and 2.94 Å and 4 Rb at 3.21 to 3.35 Å", "F1, F2 and F3": "1 As at 1.79 to 1.81 Å and 3 Rb at 2.99 to 3.10 Å"}, "shortest_distances_of_other_pairs_Å": {"Rb–As": 3.76}, "lowest_mixture_of_other_formulas": [{"formula": "RbAsClF3", "space_group": "P-1", "share_of_atoms": 0.5, "formation_energy_eV_per_atom": -2.34, "structure_is_from": "OQMD"}, {"formula": "Rb3As2Cl9", "space_group": "P-3m1", "share_of_atoms": 0.292, "formation_energy_eV_per_atom": -1.555, "structure_is_from": "OQMD"}, {"formula": "RbCl", "space_group": "Pm-3m", "share_of_atoms": 0.208, "formation_energy_eV_per_atom": -2.282, "structure_is_from": "the Materials Project"}], "energy_above_that_mixture_meV_per_atom": -21}, "structure": {"cell": {"a": 7.277, "b": 7.281, "c": 12.766, "alpha": 84.56, "beta": 79.05, "gamma": 60.13}, "sites": [["Rb", "2i", 0.1048, 0.003, 0.6788], ["Rb", "2i", 0.3029, 0.3337, 0.0906], ["Rb", "2i", 0.4359, 0.3347, 0.6863], ["As", "1a", 0, 0, 0], ["As", "2i", 0.2006, 0.3357, 0.3902], ["Cl", "1f", 0.5, 0, 0.5], ["Cl", "2i", 0.1607, 0.6782, 0.885], ["Cl", "2i", 0.1863, 0.6777, 0.4995], ["Cl", "2i", 0.2389, 0.1223, 0.8854], ["Cl", "2i", 0.2843, 0.8, 0.1147], ["F", "2i", 0.0255, 0.5375, 0.307], ["F", "2i", 0.2287, 0.1362, 0.306], ["F", "2i", 0.4271, 0.3363, 0.3057]], "relaxed_in": "r²SCAN+rVV10", "before_relaxation": {"source": "a guess, made by putting other elements into another crystal's structure, and relaxing or resizing it with learned potentials", "space_group": "P-1", "cell": {"a": 7.413, "b": 7.422, "c": 12.871, "alpha": 84.45, "beta": 78.87, "gamma": 60.31}, "sites": [["Rb", "2i", 0.1045, 0.0046, 0.6775], ["Rb", "2i", 0.3042, 0.333, 0.0893], ["Rb", "2i", 0.4344, 0.3382, 0.6859], ["As", "1a", 0, 0, 0], ["As", "2i", 0.1996, 0.3364, 0.3913], ["Cl", "1f", 0.5, 0, 0.5], ["Cl", "2i", 0.1622, 0.6823, 0.8855], ["Cl", "2i", 0.1831, 0.6784, 0.5003], ["Cl", "2i", 0.2348, 0.1246, 0.8866], ["Cl", "2i", 0.2811, 0.8043, 0.1139], ["F", "2i", 0.0253, 0.5374, 0.3108], ["F", "2i", 0.2255, 0.1422, 0.3073], ["F", "2i", 0.4219, 0.3395, 0.3071]]}}, "notes_on_the_results": {"notes": ["Through its 6 Cl, As1 shares no corner. Through its 3 Cl and 3 F, As2 shares an edge with 1 As, and a corner with 1 As (As–Cl–As 180°). That count leaves out Rb.", "The RbCl in the mixture lies 5 meV per atom below its usual form, which is in space group Fm-3m (COD 9009736).", "The relaxed crystal is itself among the listed phases, one built by analogy with a form of Rb₂SbCl₃F₂.", "No moments survive from a start with parallel spins.", "The band gap is indirect, from a point near k = (0.33, −0.33, 0.22) to the zone-boundary point k = (0, 0, 0.5). The least direct gap lies at the zone-boundary point k = (0.5, 0, 0). Here k is in the reciprocal axes of the conventional cell."], "on_the_method": {"known_error": "On compounds with a large volume per atom in our tests, it missed measured formation enthalpies by 0.06 eV per atom and volumes by 1.7% on average. Its competing phases and elements may have used any of our builds. Put on one zero, their energies agreed within 0.13 meV per atom in nine of ten, but about one magnetic run in fifty ended in another state."}}, "run_times": {"relaxation_and_ground_state": ["The learned potential PET-MAD, first guess at the structure, which DFT may not use (24 atoms): 11 s on 4 vCPUs (AMD EPYC).", "r²SCAN+rVV10 single point, 2 runs (24 atoms): 11 s (18 k-points, spin-polarised) and 27 s (75 k-points) on 16 vCPUs.", "r²SCAN+rVV10 relaxation (24 atoms, 18 k-points, 7 steps): 18 s on 16 vCPUs (Intel Xeon).", "r²SCAN+rVV10 single point with band energies, 2 runs (24 atoms, 24 k-points): 34 s (bands at 90 k-points) and 49 s (bands at 73 k-points) on 16 vCPUs (Intel Xeon).", "Together these used 38 vCPU-minutes."]}}